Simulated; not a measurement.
{"formula": "SmCoB5O10", "space_group": "P2_1/c", "property": "Bader charges", "method": {"name": "r²SCAN+U (U = 2.3 eV on Co), with Bader's analysis of the density", "program": "our DFT code", "known_error": "In our tests on ten compounds of lanthanides with 4f in the core, our DFT code's charge on the lanthanide was 0.03 to 0.08 e higher than VASP's, and no other element's differed by more."}, "notes": ["Sites are numbered by element in the order of the structure's list, and are given only where an element's atoms differ by 0.05 e or more.", "A Bader charge is not an oxidation state: in a salt it's usually smaller, and in an alloy it also counts how the atoms share the space.", "Our own script averages the atoms' charges, and gives any maximum of the density on a bond between two like atoms of a non-metal or metalloid to those atoms.", "The remaining notes are on the crystal's structure and ground state.", "Sm is calculated as trivalent, with its 4f electrons held in the core, so their moment and levels are left out. Its PAW file is pslibrary's, regenerated with an added f projector that was set by agreement with VASP.", "Sm's empty 4f level may really lie below the conduction band, and narrow the gap.", "In our tests on oxides, the gap in r²SCAN with a U missed measured ones by 0.5 eV on average, and was about as often too wide as too narrow.", "r²SCAN+U can choose the wrong magnetic order, or give one to a crystal that really has none."], "caution": "The crystal's structure or ground state is in some doubt; see the notes after the results.", "values": {"mean_charges_e": {"Sm": 2.32, "Co": 1.46, "B": 2.43, "O": -1.59}, "charges_of_unlike_sites_e": {"O1": -1.62, "O2": -1.6, "O3": -1.55, "O4": -1.58, "O5": -1.6, "O6": -1.61, "O7": -1.62, "O8": -1.62, "O9": -1.53, "O10": -1.6}, "mean_basin_volumes_Å3": {"Sm": 14.6, "Co": 9.8, "B": 1.3, "O": 12.3}}, "structure": {"cell": {"a": 8.628, "b": 7.605, "c": 12.416, "beta": 130.78}, "sites": [["Sm", "4e", 0.0531, 0.1863, 0.2359], ["Co", "4e", 0.4708, 0.5912, 0.8727], ["B", "4e", 0.0903, 0.6727, 0.6074], ["B", "4e", 0.1545, 0.596, 1.0002], ["B", "4e", 0.2725, 0.0332, 0.0526], ["B", "4e", 0.3489, 0.5787, 0.2621], ["B", "4e", 0.4819, 0.1862, 0.913], ["O", "4e", 0.0273, 0.7243, 0.9857], ["O", "4e", 0.0894, 0.1077, 0.9147], ["O", "4e", 0.1161, 0.5449, 0.8814], ["O", "4e", 0.207, 0.716, 0.2368], ["O", "4e", 0.2273, 0.5232, 0.6442], ["O", "4e", 0.3159, 0.5342, 0.1321], ["O", "4e", 0.3225, 0.6269, 0.5091], ["O", "4e", 0.3185, 0.085, 0.808], ["O", "4e", 0.428, 0.1526, 0.4289], ["O", "4e", 0.4463, 0.1506, 0.1313]], "relaxed_in": "r²SCAN+U (U = 2.3 eV on Co)", "starting_structure": "a calculated one from the Materials Project"}, "ground_state": {"method": "r²SCAN+U", "program": "our DFT code", "energy_above_hull_meV_per_atom": 0, "magnetic_order_without_4f_moments": "ferromagnetic", "kind_of_order_is_decided_in_this_method": false}, "notes_on_the_results": {"notes": ["The remaining notes are on the crystal's structure and ground state.", "The magnetic order is undecided, since the lowest states are too close to rank with confidence."]}, "run_times": {"this_property": ["Our DFT code, r²SCAN+U single point with Bader charges (68 atoms, 75 k-points, spin-polarised): 5.1 min on 16 vCPUs (Intel Xeon)."]}}